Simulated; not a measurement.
{"formula": "BaCaPd2Zn2", "space_group": "P-3m1", "property": "electric field gradients and quadrupole couplings", "method": {"name": "r²SCAN", "program": "our DFT code", "known_error": "In our tests on 74 crystals, 83 quadrupole couplings of various elements lay typically 10% from the measured ones, and within 25% four times in five, though small ones can be far off."}, "notes": ["The gradients are for atoms at rest. Vzz is the tensor's principal value of largest size. A coupling is the size of eQVzz/h, for the isotope's tabulated quadrupole moment Q (Stone, IAEA, INDC(NDS)-0833, 2021).", "The gradient at Pd is what is left of large parts that cancel. In our repeats of gradients over 0.3 × 10²¹ V/m² that passed our other checks, our DFT code's and VASP's sizes differed by over a quarter at 3 of 36 sites of Pd and 12 of 55 of Pt."], "caution": "Some of these results are doubtful; see the notes after them.", "structure": {"cell": {"a": 4.433, "c": 8.306}, "sites": [["Ba", "1a", 0, 0, 0], ["Ca", "1b", 0, 0, 0.5], ["Pd", "2d", "1/3", "2/3", 0.2892], ["Zn", "2d", "1/3", "2/3", 0.7076]], "relaxed_in": "r²SCAN", "starting_structure": "a calculated one from the Alexandria database"}, "values": {"sites": {"Ba": {"Vzz_1e21_V_per_m2": -10.9, "asymmetry": 0.0, "isotope": "137Ba", "quadrupole_coupling_size_MHz": 62.3, "highest_NQR_line_MHz": 31.2}, "Ca": {"Vzz_1e21_V_per_m2": 0.08, "asymmetry": 0.0, "isotope": "43Ca", "quadrupole_coupling_size_MHz": 0.076, "highest_NQR_line_MHz": 0.016}, "Pd": {"Vzz_1e21_V_per_m2": 4.05, "asymmetry": 0.0, "isotope": "105Pd", "quadrupole_coupling_size_MHz": 64.7, "highest_NQR_line_MHz": 19.4}, "Zn": {"Vzz_1e21_V_per_m2": 6.54, "asymmetry": 0.0, "Vzz_axis": "along c", "isotope": "67Zn", "quadrupole_coupling_size_MHz": 19.3, "highest_NQR_line_MHz": 5.79}}}, "ground_state": {"method": "r²SCAN", "program": "our DFT code", "energy_above_hull_meV_per_atom": 21, "magnetic_order": "none"}, "notes_on_the_results": {"notes": ["At Ba, Ca and Pd, a coarser mesh of k-points may change the gradient by up to a quarter, or by 0.04 × 10²¹ V/m² where it is small."]}, "run_times": {"this_property": ["Our DFT code, r²SCAN single point with electric field gradients (6 atoms, 3,630 k-points): 13 s on 16 vCPUs (AMD EPYC).", "Our DFT code, r²SCAN single point with electric field gradients (6 atoms, 1,568 k-points): 20 s on 4 vCPUs (AMD EPYC).", "Together these used 4.8 vCPU-minutes."]}}